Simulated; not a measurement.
{"formula": "Ca2RuO4", "space_group": "P2_1/c", "property": "dilute substitutional solute", "of": {"solute": "Ta"}, "method": {"name": "r²SCAN supercell, relaxed in a fixed cell and corrected for its strain", "program": "dft", "known_error": "In pure non-magnetic metals, plain r²SCAN missed 22 measured heats of solution by 0.13 eV on average and up to 0.5, 32 changes of volume by 0.6 Å³ and up to 3.8, with transition metals' the worst, and 18 bindings with a vacancy by 0.07 eV and up to 0.2, and all three heats at saturation were 0.3 to 0.7 eV too high; no compound was checked; no magnet was checked in this functional."}, "notes": ["An element's sites are numbered in the order in which the structure lists them.", "The remaining notes are on the crystal's structure and ground state.", "Without a U, r²SCAN can turn an insulating oxide or halide with moments into a metal.", "r²SCAN can give a metal moments that are too large, or that the real one lacks, and can choose the wrong order."], "caution": "The crystal's structure or ground state is in some doubt; see the notes after the results.", "values": {"replaces": "Ru", "heat_of_solution_from_its_element_eV": -7.26, "chemical_potential_of_the_replaced_atom_for_that_heat_from_its_element_eV": -0.4, "heat_of_solution_at_saturation_eV": 0.4, "change_of_volume_Å3_per_solute_atom": 4.6}, "structure": {"cell": {"a": 6.587, "b": 5.392, "c": 5.359, "beta": 112.57}, "sites": [["Ca", "4e", 0.3018, 0.0145, 0.6794], ["Ru", "2a", 0, 0, 0], ["O", "4e", 0.04, 0.6962, 0.8229], ["O", "4e", 0.3313, 0.0541, 0.1442]], "relaxed_in": "r²SCAN", "starting_structure": "a calculated one from the Materials Project"}, "ground_state": {"method": "r²SCAN", "program": "dft", "energy_above_hull_meV_per_atom": 24, "magnetic_order": "ferromagnetic"}, "notes_on_the_results": {"notes": ["One atom of Ta took the place of one of Ru or Ca or O in a ferromagnetic supercell of 112 atoms that repeats every 8.5 Å, and the atoms were relaxed in the fixed cell. Each of eight unlike sites was calculated.", "Its heat of solution on Ru is −7.26 eV, counted from bcc Ta (space group Im-3m), so dissolving it gives off heat. By these energies the host lies above a mixture of other phases, and so can't grow in equilibrium. The conditions that those would set stand in for its growth, and of them the one that favours the solute most is taken, with a chemical potential, counted from the element at 0 K, of −0.40 eV for Ru, in equilibrium with solid CaO from the Materials Project, solid CaRuO₃ from the Materials Project and solid Ca₄Ru₂O₉ (structure by analogy). The heat would be −7.25 eV on Ru, −4.72 eV on Ca, −4.69 eV on Ca, 0.77 eV on O1, 0.89 eV on O1, 1.68 eV on O2 and 3.46 eV on O2, in the growth that favours each. So those differences needn't be site preferences. The Ta prefers the site of Ru to that of Ca by 2.54 eV where the host is grown poorest in Ru or Ca, and the site of Ru to that of Ca by 2.34 eV where it is poorest in O. At saturation the heat on Ru is 0.40 eV, with chemical potentials, counted from the elements at 0 K, of −7.27 eV for Ta and 0.00 eV for Ru, in equilibrium with elemental Ru, solid CaO from the Materials Project, solid CaRuO₃ from the Materials Project and solid Ca₄Ta₂O₉ from the Materials Project. The higher the heat at saturation, the less dissolves. The host lies 24 meV per atom above its competing phases of other formulas, and is taken as level with them for the chemical potentials, which is a convention: setting them by the host and some of those phases could move a heat by many times that much.", "With the Ta on Ru, relaxing moves the nearest atoms: 6 O by 0.01 Å inwards on average. The Ta stays on the site, and as nearest neighbours has 6 O at 1.96 to 1.99 Å. By the cell's stress and the host's bulk modulus, each atom of Ta would swell the crystal by 4.6 Å³, or 37% of a mean atom's volume. The Ta has next to no moment. It changes the crystal's net moment by −3.00 μB.", "On Ru the Ta would change the volume by +4.7 Å³, and has 6 O at 1.96 to 1.99 Å. On Ca it would change the volume by −0.4 Å³, and has 6 O at 1.90 to 2.23 Å. On Ca it would change the volume by −0.1 Å³, and has 6 O at 1.90 to 2.22 Å.", "With the Ta on O1, a check fails. Of the 71 atoms over 5.1 Å away, it moves 4 by more than the 0.5 Å that is allowed. The largest such move is Ca's 0.86 Å, so the supercell may be too small for it, or the crystal unstable. It changes the moments of atoms over 5.1 Å away by up to 0.4 μB, so the supercell has left the crystal's magnetic state. With the Ta on O1, a check fails. Of the 71 atoms over 5.1 Å away, it moves 4 by more than the 0.5 Å that is allowed. The largest such move is Ca's 0.89 Å, so the supercell may be too small for it, or the crystal unstable. It changes the moments of atoms over 5.1 Å away by up to 0.4 μB, so the supercell has left the crystal's magnetic state. With the Ta on O2, a check fails. Of the 71 atoms over 5.0 Å away, it moves 1 by more than the 0.5 Å that is allowed. The largest such move is Ca's 0.52 Å, so the supercell may be too small for it, or the crystal unstable. With the Ta on O2, a check fails. Of the 72 atoms over 5.0 Å away, it moves 1 by more than the 0.5 Å that is allowed. The largest such move is Ca's 0.51 Å, so the supercell may be too small for it, or the crystal unstable. It changes the moments of atoms over 5.0 Å away by up to 0.5 μB, so the supercell has left the crystal's magnetic state. That bears only on a much dearer site's figure.", "No site between the atoms was calculated. Each cell was relaxed again after the Ta had been pushed 0.3 Å off its place, so that no symmetry could hold it. That gained no more than 0.02 eV. A lower form may still have been missed. Zero-point motion and the entropy of vibrations are left out.", "The remaining notes are on the crystal's structure and ground state.", "The crystal's relaxation began in space group Cmce with 14 atoms in the primitive cell, and didn't keep that symmetry.", "The gap depends on the magnetic order: on the k-points of the final runs in r²SCAN, an order with opposed spins at +6.4 meV per Ru has a gap of about 0.6 eV, where the given order has none.", "The ground state leaves out spin–orbit coupling, which is strong on Ru, and can change or remove the moments, and with them the order and any gap."]}, "run_times": {"this_property": ["Choice of a supercell, 2 runs: 1 to 2 s each on 16 vCPUs.", "r²SCAN single point (56 atoms, 210 k-points, spin-polarised): 16 s on one H100 GPU.", "r²SCAN single point, 20 runs (spin-polarised): from 78 s (112 atoms, 12 k-points) to 12 min (112 atoms, 105 k-points) on 16 vCPUs (AMD EPYC), summing to 74 min.", "r²SCAN single point, 6 runs (112 atoms, 105 k-points, spin-polarised): 9.2 to 14 min each on 32 vCPUs (AMD EPYC), summing to 67 min.", "r²SCAN relaxation in a fixed cell, 24 runs (112 atoms, 12 k-points, spin-polarised): from 2.0 min (5 steps) to 16 min (24 steps) on 16 vCPUs (AMD EPYC), summing to 2.4 h.", "Together these used 94 vCPU-hours and 16 s of an H100.", "Its runs, timed or not, include those on the perfect crystal, but not any shared ones behind its elements' energies and its competing phases."]}}